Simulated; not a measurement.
{"formula": "SrPbO3", "space_group": "Pnma", "property": "surface energy and band edges", "of": {"face": "(0 1 0)", "terminations": ["half a plane of O, with Pb at 0.43 Å beneath it as cut", "half a plane of O, with SrO at 1.66 Å beneath it as cut"]}, "method": {"name": "r²SCAN on a slab, with HSE06 for the band edges that are marked so", "program": "dft", "known_error": "In our tests on ten faces, ionisation energies were on average 0.4 eV off in HSE06 and 0.8 in r²SCAN, and up to 1.1 and 1.7 too low (MgO), and seven faces' affinities 0.3 and 0.4 eV off on average, and up to 0.9 and 1.2; the surface energy is untested."}, "notes": ["The band edges are the crystal's own, and leave out the face's states in the gap, which either side may hold.", "The cut leaves half of one plane on each side, and a face that ends in a whole plane can have very different values.", "The cut breaks 14.2 Sr–O (2.51 to 2.96 Å) and 11.3 Pb–O (2.18 Å) bonds per nm², for the two new faces together.", "The slab's two sides differ, so its energy and stress are their means, and any pair of numbers is in the order of the terminations.", "The slab is bare and stoichiometric. A learned potential (PET-OMat) chose its cut and starting positions, from which r²SCAN relaxed it, with its middle held. A reconstruction may have been missed."], "caution": "Some of these results are doubtful; see the notes after them.", "values": {"mean_surface_energy_J_per_m2": 0.97, "ionisation_energy_eV": [5.78, 5.46], "electron_affinity_eV": [4.78, 4.45], "ionisation_energy_hse06_eV": [6.1, 6.25], "electron_affinity_hse06_eV": [4.72, 4.87], "filled_surface_states_above_valence_top_eV": 0.97, "mean_tensile_surface_stress_averaged_over_directions_N_per_m": 0.4, "outer_atoms_move_out_from_slab_middle_A": [{"O": -0.16}, {"O": -0.71}]}, "structure": {"cell": {"a": 6.013, "b": 8.355, "c": 5.876}, "sites": [["Sr", "4c", 0.0491, 0.25, 0.4875], ["Pb", "4a", 0, 0, 0], ["O", "4c", 0.4639, 0.25, 0.597], ["O", "8d", 0.2045, 0.5511, 0.7016]], "relaxed_in": "r²SCAN", "starting_structure": "a measured one from the Crystallography Open Database", "slab": {"atoms": 120, "thickness_A": 25.1, "surface_cell": {"a": 6.01, "b": 11.75, "gamma": 90.0}}}, "ground_state": {"method": "r²SCAN", "program": "dft", "energy_above_hull_meV_per_atom": 0, "magnetic_order": "none"}, "notes_on_the_results": {"notes": ["Relaxing forms new O–O bonds of 1.45 Å.", "It moves O atoms by up to 1.6 Å, so the values are of a face that has rearranged, and may no longer end as it was cut.", "The slab has a gap of at most 0.2 eV, because its faces have states of their own or charge passes between them. Moments or a larger reconstruction could widen the gap and lower the energy.", "The values leave out spin–orbit coupling, which takes the crystal's gap from 1.00 to 0.98 eV, and can move both band edges.", "Another cut of this face gives 1.05 J/m², as the mean of its two sides.", "The remaining notes are on the crystal's structure and ground state.", "Learned potentials relaxed some other structures of this formula and put them higher, and DFT didn't calculate them, so one may still be lower.", "At its size, the gap in r²SCAN is typically 20 to 40% too narrow, by our tests, and can be under half the real one."]}, "run_times": {"this_property": ["The learned potential PET-OMat, first guess at the structure, which DFT may not use (20 atoms): 16 s on 4 vCPUs (AMD EPYC).", "The learned potential PET-OMat, screening and relaxations of candidate slabs, 3 runs (at most 128 atoms): from 1.7 min (1 face) to 13 min (13 faces) on 16 vCPUs (AMD EPYC), summing to 17 min.", "r²SCAN relaxation in a fixed cell, 8 runs (cell with vacuum): from 13 s (40 atoms, 6 k-points, 6 steps) to 4.7 min (120 atoms, 24 k-points, 6 steps) on 16 vCPUs, summing to 10 min.", "r²SCAN relaxation in a fixed cell (40 atoms, 9 k-points, cell with vacuum, 6 steps): 4 s on one H100 GPU.", "r²SCAN single point, 12 runs: from 12 s (20 atoms, 48 k-points) to 2.6 min (40 atoms, 20 k-points, cell with vacuum) on 4 vCPUs, summing to 11 min.", "r²SCAN single point, 10 runs: from 33 s (60 atoms, 25 k-points, cell with vacuum) to 5.1 min (120 atoms, 45 k-points, cell with vacuum) on 16 vCPUs (AMD EPYC), summing to 16 min.", "r²SCAN single point with band energies, 4 runs (cell with vacuum): from 66 s (60 atoms, 20 k-points, bands at 16 k-points) to 6.4 min (120 atoms, 45 k-points, bands at 14 k-points) on 16 vCPUs (AMD EPYC), summing to 10 min.", "r²SCAN single point with band energies, 2 runs (20 atoms, bands at 1 k-point): 9 s (24 k-points) and 13 s (64 k-points) on 4 vCPUs (Intel Xeon).", "HSE06 single point with band energies (20 atoms, 64 k-points, bands at 2 k-points): 32 s on 16 vCPUs (AMD EPYC).", "HSE06 single point, 4 runs (cell with vacuum): from 55 s (40 atoms, 9 k-points) to 10 min (80 atoms, 8 k-points) on 16 vCPUs, summing to 14 min.", "Together these used 19 vCPU-hours and 4 s of an H100.", "These runs were for 4 cuts of its faces together."]}}